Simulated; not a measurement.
{"formula": "Cs2SnI6", "space_group": "Fm-3m", "property": "relaxed structure and ground state", "method": {"name": "r²SCAN+rVV10", "program": "dft", "spin_orbit_shift_from": {"band gap": "r²SCAN+rVV10+SOC", "formation energy": "r²SCAN+rVV10+SOC"}, "in_general": "The crystal is relaxed with density functional theory in a plane-wave PAW code, using r²SCAN+rVV10, with spin. That is r²SCAN, a meta-GGA functional, with the nonlocal rVV10 term for dispersion forces. DFT starts from a learned potential's guess (PET-MAD or PET-OMat) where that lies near the starting structure, and from the starting structure too where the guess goes far. A few collinear magnetic orders are tried wherever a moment survives, and the relaxation keeps the starting symmetry unless such an order lowers it. All this is at 0 K, for perfectly ordered crystals, without zero-point energy, spin–orbit coupling or a Hubbard U."}, "structure": {"cell": {"a": 11.613}, "sites": [["Cs", "8c", 0.25, 0.25, 0.25], ["Sn", "4a", 0, 0, 0], ["I", "24e", 0.2474, 0, 0]], "relaxed_in": "r²SCAN+rVV10", "starting_structure": "a measured one from the Crystallography Open Database", "before_relaxation": {"space_group": "Fm-3m", "cell": {"a": 11.628}, "sites": [["Cs", "8c", 0.25, 0.25, 0.25], ["Sn", "4a", 0, 0, 0], ["I", "24e", 0.2454, 0, 0]]}}, "values": {"volume_Å3_per_atom": 43.51, "density_g_per_cm3": 4.86, "formation_energy_eV_per_atom": -1.081, "cohesive_energy_eV_per_atom": 2.61, "band_gap_eV": 0.26, "least_direct_gap_eV": 0.26, "formation_energy_with_spin_orbit_eV_per_atom": -1.075, "band_gap_with_spin_orbit_eV": 0.18, "magnetic_order": "none"}, "measured": ["Measured at an unlisted temperature: a = 11.628 Å (Stoumpos et al., Inorganic Chemistry, 2013; COD 4335642). The relaxed volume is 0.4% smaller. In the measured cell, the relaxed fractional coordinates put every atom within 0.03 Å of its measured place."], "notes_on_the_results": {"notes": ["Relaxed Cs₂SnI₆: space group Fm-3m, 9 atoms in the primitive cell, 43.51 Å³ per atom, 4.86 g/cm³", "Neighbours: Cs has 12 I at 4.11 Å [CsI₁₂ cuboctahedron]. Sn has 6 I at 2.87 Å [SnI₆ octahedron]. I has 1 Sn at 2.87 Å and 4 Cs at 4.11 Å.", "Formation energy: −1.081 eV per atom, from bcc Cs (space group Im-3m), grey Sn (space group Fd-3m) and solid I₂ (space group Cmce).", "Magnetism: no moments survive from a start with parallel spins.", "Band gap (r²SCAN+rVV10): 0.26 eV, direct, at Γ.", "Band gap in r²SCAN+rVV10, with spin–orbit coupling: 0.18 eV, against 0.26 eV without it. With it the gap is direct, or nearly so. That change is small, as is the mean one in the direct gaps, so these bands are taken not to be inverted by it.", "In r²SCAN+rVV10 the coupling raises the formation energy by 0.006 eV per atom, to −1.075."]}, "run_times": {"this_calculation": ["r²SCAN+rVV10 single point, 4 runs (9 atoms, 3×3×3 k-mesh): from 5 s (light settings) to 9 s (spin-polarised) on 4 vCPUs (Intel Xeon), summing to 26 s.", "r²SCAN+rVV10 relaxation (9 atoms, 4×4×4 k-mesh, 5 steps): 18 s on 4 vCPUs (Intel Xeon).", "r²SCAN+rVV10 relaxation (9 atoms, 5×5×5 k-mesh, 2 steps): 8 s on 16 vCPUs (Intel Xeon).", "r²SCAN+rVV10 single point with band energies, 2 runs (9 atoms, 4×4×4 k-mesh): 5 s (bands at 2 k-points) and 15 s (bands at 32 k-points) on 4 vCPUs (Intel Xeon).", "r²SCAN+rVV10+SOC single point with band energies, 2 runs (9 atoms, 3×3×3 k-mesh): 7 s (bands at 6 k-points) and 10 s (with a search for the band edges over many further k-points) on 16 vCPUs.", "Together these used 11 vCPU-minutes."]}}